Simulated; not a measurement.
{"formula": "Al(SO4)(OH)·3H2O", "space_group": "P-1", "property": "electric field gradients and quadrupole couplings", "method": {"name": "r²SCAN+rVV10", "program": "dft", "known_error": "In our tests on 74 crystals, 83 quadrupole couplings of various elements lay typically 10% from the measured ones, and within 25% four times in five, though small ones can be far off."}, "notes": ["The gradients are for atoms at rest. Vzz is the tensor's principal value of largest size. A coupling is the size of eQVzz/h, for the isotope's tabulated quadrupole moment Q (Stone, IAEA, INDC(NDS)-0833, 2021). A site's number counts its element's sites in the structure's order.", "Our tests had no ²H. Where water or a CH₃, NH₃ or NH₄ group turns, a measured coupling is an average, and can be far smaller.", "The remaining notes are on the crystal's structure and ground state.", "In a crystal of molecules, the gap in r²SCAN+rVV10 was typically 35 to 45% narrower than by G₀W₀ in our tests."], "caution": "Some of these results are doubtful; see the notes after them.", "structure": {"cell": {"a": 5.483, "b": 7.445, "c": 7.641, "alpha": 73.49, "beta": 86.25, "gamma": 75.16}, "sites": [["Al", "2i", 0.1128, 0.1274, 0.3513], ["H", "2i", 0.1142, 0.793, 0.9445], ["H", "2i", 0.1519, 0.254, 0.0074], ["H", "2i", 0.1662, 0.5214, 0.6898], ["H", "2i", 0.174, 0.6399, 0.4801], ["H", "2i", 0.1797, 0.0803, 0.6857], ["H", "2i", 0.3692, 0.3835, 0.3131], ["H", "2i", 0.4433, 0.8328, 0.6494], ["S", "2i", 0.4213, 0.7778, 0.1969], ["O", "2i", 0.0244, 0.2442, 0.1046], ["O", "2i", 0.106, 0.6496, 0.6016], ["O", "2i", 0.1482, 0.0068, 0.6071], ["O", "2i", 0.3001, 0.2922, 0.8012], ["O", "2i", 0.3048, 0.6161, 0.2894], ["O", "2i", 0.3246, 0.8685, 0.0108], ["O", "2i", 0.3595, 0.9186, 0.3081], ["O", "2i", 0.3817, 0.2452, 0.3291]], "relaxed_in": "r²SCAN+rVV10", "starting_structure": "a calculated one from the Open Quantum Materials Database"}, "values": {"sites": {"Al": {"Vzz_1e21_V_per_m2": 0.74, "asymmetry": 0.61, "Vzz_axis": "towards a neighbouring O", "isotope": "27Al", "quadrupole_coupling_size_MHz": 2.61, "highest_NQR_line_MHz": 0.738}, "H1": {"Vzz_1e21_V_per_m2": 2.68, "asymmetry": 0.18, "isotope": "2H", "quadrupole_coupling_size_MHz": 0.185, "highest_NQR_line_MHz": 0.147}, "H2": {"Vzz_1e21_V_per_m2": 3.19, "asymmetry": 0.13, "isotope": "2H", "quadrupole_coupling_size_MHz": 0.22, "highest_NQR_line_MHz": 0.173}, "H3": {"Vzz_1e21_V_per_m2": 3.08, "asymmetry": 0.14, "isotope": "2H", "quadrupole_coupling_size_MHz": 0.213, "highest_NQR_line_MHz": 0.167}, "H4": {"Vzz_1e21_V_per_m2": 2.88, "asymmetry": 0.18, "isotope": "2H", "quadrupole_coupling_size_MHz": 0.199, "highest_NQR_line_MHz": 0.158}, "H5": {"Vzz_1e21_V_per_m2": 4.05, "asymmetry": 0.03, "isotope": "2H", "quadrupole_coupling_size_MHz": 0.28, "highest_NQR_line_MHz": 0.212}, "H6": {"Vzz_1e21_V_per_m2": 3.11, "asymmetry": 0.16, "isotope": "2H", "quadrupole_coupling_size_MHz": 0.215, "highest_NQR_line_MHz": 0.17}, "H7": {"Vzz_1e21_V_per_m2": 3.24, "asymmetry": 0.16, "isotope": "2H", "quadrupole_coupling_size_MHz": 0.224, "highest_NQR_line_MHz": 0.177}, "S": {"Vzz_1e21_V_per_m2": 2.12, "asymmetry": 0.85, "isotope": "33S", "quadrupole_coupling_size_MHz": 3.55, "highest_NQR_line_MHz": 1.98}, "O1": {"Vzz_1e21_V_per_m2": -13.1, "asymmetry": 0.56, "isotope": "17O", "quadrupole_coupling_size_MHz": 8.08, "highest_NQR_line_MHz": 2.3}, "O2": {"Vzz_1e21_V_per_m2": -14.0, "asymmetry": 0.5, "isotope": "17O", "quadrupole_coupling_size_MHz": 8.68, "highest_NQR_line_MHz": 2.49}, "O3": {"Vzz_1e21_V_per_m2": 11.8, "asymmetry": 0.42, "isotope": "17O", "quadrupole_coupling_size_MHz": 7.3, "highest_NQR_line_MHz": 2.12}, "O4": {"Vzz_1e21_V_per_m2": 13.5, "asymmetry": 0.04, "isotope": "17O", "quadrupole_coupling_size_MHz": 8.33, "highest_NQR_line_MHz": 2.5}, "O5": {"Vzz_1e21_V_per_m2": 13.6, "asymmetry": 0.18, "isotope": "17O", "quadrupole_coupling_size_MHz": 8.4, "highest_NQR_line_MHz": 2.5}, "O6": {"Vzz_1e21_V_per_m2": 13.1, "asymmetry": 0.08, "isotope": "17O", "quadrupole_coupling_size_MHz": 8.14, "highest_NQR_line_MHz": 2.44}, "O7": {"Vzz_1e21_V_per_m2": 14.8, "asymmetry": 0.13, "isotope": "17O", "quadrupole_coupling_size_MHz": 9.16, "highest_NQR_line_MHz": 2.74}, "O8": {"Vzz_1e21_V_per_m2": -14.8, "asymmetry": 0.52, "isotope": "17O", "quadrupole_coupling_size_MHz": 9.15, "highest_NQR_line_MHz": 2.62}}}, "ground_state": {"method": "r²SCAN+rVV10", "program": "dft", "energy_above_hull_meV_per_atom": 0, "magnetic_order": "none"}, "notes_on_the_results": {"notes": ["By Löwdin's projections, Al's p orbital along the axis of Vzz holds 0.41 electrons, and the two across it 0.39 each on average. These counts move charge from anions to cations, so they compare only between sites with like neighbours, and to about 0.03 electron. In our tests an imbalance of under 0.2 electron followed the gradient poorly.", "Where the asymmetry is near 1, Vzz's sign and axis say little."]}, "run_times": {"this_property": ["r²SCAN+rVV10 single point with electric field gradients (34 atoms, 140 k-points): 16 s on 16 vCPUs (Intel Xeon).", "r²SCAN+rVV10 single point (34 atoms, 140 k-points): 20 s on 16 vCPUs (Intel Xeon).", "Together these used 9.6 vCPU-minutes."]}}